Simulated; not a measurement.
{"formula": "FeTa4S8", "space_group": "P6_3/mmc", "property": "magnetic moments under pressure", "method": {"name": "r²SCAN, from cells of slightly less and more volume with the shape and atoms relaxed, at 0 K", "program": "dft", "known_error": "In our tests of r²SCAN on three strongly magnetic metals, the net moment's fall with pressure was within 12% of the measured one in two of them, but three times too small in YFe₂, and in 29 crystals whose d ln m/d ln V was 1 or more, another meta-GGA found no magnetic order in half, and typically differed by a factor of two in the rest."}, "notes": ["The values leave out spin–orbit coupling.", "The remaining notes are on the crystal's structure and ground state.", "Without a U, r²SCAN can turn an insulating sulfide or selenide with moments into a metal, as r²SCAN did GaV₄S₈ in our tests, though most such metals had no gap in HSE06 either.", "r²SCAN can give a metal moments that are too large, or that the real one lacks, and can choose the wrong order."], "caution": "Some of these results are doubtful; see the notes after them.", "structure": {"cell": {"a": 6.66, "c": 12.291}, "sites": [["Fe", "2a", 0, 0, 0], ["Ta", "2b", 0, 0, 0.25], ["Ta", "6h", 0.4936, 0.9872, 0.25], ["S", "4f", "1/3", "2/3", 0.1201], ["S", "12k", 0.1675, 0.335, 0.6239]], "relaxed_in": "r²SCAN", "starting_structure": "a calculated one from the Materials Project"}, "values": {"log_moment_slope_with_log_volume": 0.31, "hydrostatic_bulk_modulus_GPa": 72.6}, "ground_state": {"method": "r²SCAN", "program": "dft", "energy_above_hull_meV_per_atom": 0, "magnetic_order": "ferromagnetic"}, "notes_on_the_results": {"notes": ["With 2% less and more volume (steps of 0.02 in ln V), and the shape and atoms relaxed, in the same magnetic order, the pressure changes by +1.53 and −1.37 GPa, which is a bulk modulus of 72.6 GPa. Each 1% of volume changes a by 0.20% and c by 0.60%.", "The integral of the spin density's size, which is 0.33 μB per atom, changes by −0.72% when squeezed and by +0.51% when stretched, so d ln m/d ln V is 0.31. The net moment changes by −0.015 and +0.014 μB per formula unit.", "Its elastic constants didn't settle whether the structure is mechanically stable, and these results are for it with its symmetry kept.", "The remaining notes are on the crystal's structure and ground state.", "A distortion to a lower symmetry shifts atoms by up to 0.03 Å, which is averaged out in the structure that is given."]}, "run_times": {"this_property": ["r²SCAN relaxation in a fixed cell, 6 runs (26 atoms, 180 k-points, spin-polarised): from 36 s (1 step) to 3.1 min (3 steps) on 16 vCPUs, summing to 10 min."]}}